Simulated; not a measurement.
{"formula": "Cd3BeS4", "space_group": "P-43m", "property": "point defect", "of": {"defect": "In on Cd's site"}, "method": {"name": "DD-RSH-CAM supercell at one k-point, with the atoms held where r²SCAN left them after a search in PBEsol, and corrected for its size", "program": "VASP 6.6.1, with our DFT code for the band gap and the permittivities, and pydefect 0.10.1 for the correction", "known_error": "Seventeen donors' levels were 0.19 eV from measured ones on average, but the six deeper than 0.1 eV were 0.4 off and the worst 1.7."}, "notes": ["Charges from +1 to −1 were calculated, in a supercell of 48 atoms whose images lie 9.7 Å apart. There, at one mean-value k-point, away from Γ, VASP relaxed nine defect structures with PBEsol, and then, with r²SCAN, the best at each charge that the defect held. A relaxation stops, often at its first step in the second functional, once it is predicted to gain under 4 meV more in the first or 8 meV in the second, and that gain is counted. One that runs out of steps may have up to 50 meV left. The size correction (after Kumagai and Oba) uses a static permittivity of 9.0.", "VASP then ran DD-RSH-CAM on four of the defect's structures and on the perfect cell, with the atoms held. Those are the states that were stable in r²SCAN or might become so, and the hybrid hasn't tested any other charge. The valence-band top is the perfect cell's highest level, moved by r²SCAN's step from its k-point to the true top, and the gap of 3.3 eV is DD-RSH-CAM's by our DFT code. DD-RSH-CAM's share of exact exchange falls from 100% at short range to 18% at long range, which is the inverse of the crystal's electronic permittivity, and is half way between at 0.4 Å.", "Only the nearest neighbours are listed, so longer bonds may be left out.", "The remaining notes are on the crystal's structure and ground state.", "The gap in r²SCAN is typically 20 to 30% too narrow, by our tests."], "caution": "Some of these results are doubtful; see the notes after them.", "values": {"host_band_gap_eV": 3.29, "stable_charges": [1, -1], "further_charges_may_be_stable": true, "transition_levels": [{"charges": "+1/-1", "above_valence_band_eV": 3.24, "below_conduction_band_eV": 0.05}]}, "structure": {"cell": {"a": 5.616}, "sites": [["Cd", "3c", 0, 0.5, 0.5], ["Be", "1a", 0, 0, 0], ["S", "4e", 0.2216, 0.2216, 0.2216]], "relaxed_in": "r²SCAN", "starting_structure": "a calculated one from the Alexandria database"}, "ground_state": {"method": "r²SCAN", "program": "our DFT code", "energy_above_hull_meV_per_atom": 51, "magnetic_order": "none"}, "notes_on_the_results": {"notes": ["As the Fermi level rises through the gap, the defect's charge goes from +1 to −1. (+1/−1) lies 3.24 eV above the valence-band top and 0.05 eV below the conduction-band bottom. It takes more than one electron at once, but there the charge 0 lies 0.02 eV higher by a hydrogen-like estimate, so near that a negative U isn't shown.", "Counting from the valence-band top, the study from r²SCAN's energies, in HSE06's gap of 2.8 eV, has (+1/0) at 2.60 eV. That puts (+1/0) 0.16 eV below HSE06's conduction-band bottom. That study's energy at a charge of 0 isn't plain r²SCAN's, whose self-interaction tends to spread a carrier. The trapped electron's energy is taken from its orbital, as calculated in the same structure without that carrier. Not all of that study's levels are settled.", "At a charge of +1, it has 4 S at 2.49 Å, where Cd had 4 S at 2.54 Å. At a charge of −1, it has 4 S at 2.70 to 2.81 Å and 1 Cd at 3.28 Å, where Cd had 4 S at 2.54 Å, and lies 0.8 Å off the site.", "No starting structure put a second electron into the first one's distortion, so a state with two may lie lower than any here, which would deepen its level or add one.", "A charge of 0 came out stable in r²SCAN, and here its energy is only an estimate, so the level that skips it may be false.", "The level (+1/−1) lies so near the conduction-band bottom that the charge −1 may not be stable."]}, "run_times": {"this_property": ["Our DFT code, r²SCAN DFPT permittivity and Born charges with their ground state (8 atoms, 5×5×5 k-mesh, further k-points of its own for the field's response): 25 s on 4 vCPUs (AMD EPYC).", "Our DFT code, RPA@r²SCAN dielectric matrix at one q-point with its ground state (8 atoms, 4 k-points, 739 empty bands, 150 eV screening cutoff): 8 s on 16 vCPUs (AMD EPYC).", "Our DFT code, DD-RSH-CAM single point (8 atoms, 54 k-points): 11 s on 16 vCPUs (AMD EPYC).", "Our DFT code, DD-RSH-CAM's screened stand-in single point with band energies (8 atoms, 54 k-points, bands at 2 k-points): 26 s on 16 vCPUs (Intel Xeon).", "Our DFT code, r²SCAN single point (8 atoms, 54 k-points): 6 s on 4 vCPUs (AMD EPYC).", "Our DFT code, HSE06 single point with band energies (8 atoms, 54 k-points, bands at 2 k-points): 23 s on 16 vCPUs (AMD EPYC).", "Our DFT code, r²SCAN single point with band energies (8 atoms, 5×5×5 k-mesh, bands at 4 k-points): 6 s on 4 vCPUs (AMD EPYC).", "Our DFT code, r²SCAN DFPT Γ-point phonons, permittivity and Born charges with their ground state (8 atoms, 5×5×5 k-mesh, further k-points of its own for the field's response): 24 s on 16 vCPUs (AMD EPYC).", "pydefect, finite-size charge corrections, 14 runs: 2 to 3 s each on 4 vCPUs (AMD EPYC), summing to 33 s.", "Its runs, timed or not, include those on the perfect crystal, and the semilocal search for the defect's structures."]}}